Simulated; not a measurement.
{"formula": "VN", "space_group": "Fm-3m", "property": "the elastic constants, and the bulk, shear and Young's moduli", "method": {"name": "small strains, starting from the crystal as relaxed in SCAN", "program": "VASP 6.6.1", "run_in": "SCAN", "as_run": ["VASP strained the relaxed crystal, in SCAN."], "in_general": "The cell is strained slightly along each independent direction, its atoms are relaxed, and the elastic constants are read from the stresses, in the ground state's own method and magnetic order. The moduli are Hill's means for a dense polycrystal at 0 K. They say how a perfect crystal gives at first, and nothing of when it yields or breaks. Our DFT code, VASP or ABINIT gives the forces and stresses, and our own scripts fit the constants to them. Outside our DFT code they also relax the atoms, and they correct VASP's stress for its cutoff."}, "notes": ["VASP strained the relaxed crystal, in SCAN."], "caution": "Some of these results are doubtful; see the notes after them.", "values": {"bulk_modulus_in_GPa": null, "shear_modulus_in_GPa": null, "Young's_modulus_in_GPa": null}, "structure": {"cell": {"a": 4.151}, "sites": [["V", "4a", 0, 0, 0], ["N", "4b", 0.5, 0.5, 0.5]], "relaxed_in": "SCAN", "starting_structure": "a measured one from the Crystallography Open Database"}, "notes_on_the_results": {"notes": ["Stiffness: no reliable result. A strained cell lies 2.4 meV per atom lower than it would if its stress were linear in the strain, so the stresses give no reliable elastic constants. That can happen where a strain lets an open shell's orbitals or spins settle into another state, or where the crystal is near an instability.", "A linear fit to the stresses all the same gives, in GPa, C₁₁ = 426, C₁₂ = 189, C₄₄ = 147 (atoms relaxed under strains of about 2%, averaged over magnetic domains). By those the crystal would be mechanically unstable. These numbers may be far off, and don't count as results."]}, "run_times": {"this_calculation": ["The learned potential PET-OMat, finite-difference Hessian to precondition DFT's relaxation, 5 runs (4 atoms): 1 s each on 4 vCPUs (Intel Xeon), summing to 5 s.", "VASP, SCAN relaxation in a fixed cell for the elastic constants, 4 runs (4 atoms, 10,625 k-points, spin-polarised, 1 step): 8.2 to 27 min each on 32 vCPUs, summing to 70 min.", "VASP, SCAN relaxation in a fixed cell for the elastic constants (4 atoms, 10,625 k-points, spin-polarised, 1 step): 13 min on 16 vCPUs (AMD EPYC).", "Together these used 41 vCPU-hours."]}}